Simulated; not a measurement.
{"formula": "C8H14CdO12", "space_group": "P-1", "property": "effective masses", "method": {"name": "r²SCAN+rVV10 without spin–orbit coupling or phonons, as the bare bands' conductivity masses, averaged over each edge's carriers at 300 K", "program": "The DFT code and BoltzTraP2 26.3.1"}, "notes": ["A carrier's mass is the harmonic mean over directions.", "The distance to the next band is the least at one k-point, among the states within 0.1 eV of the edge.", "A density-of-states mass gives the effective density of states at 300 K, and can lie under the conductivity mass where a band isn't parabolic.", "Coordinates of k are in the reciprocal axes of the conventional cell.", "The remaining notes are on the crystal's structure and ground state.", "In a crystal of molecules, the gap in r²SCAN+rVV10 was typically 35 to 45% narrower than by G₀W₀ in our tests."], "values": {"electron_mass_mₑ": 6.8, "electron_masses_by_direction_mₑ": {"at 5° from a": 4.2, "at 7° from b": 5.7, "at 4° from the normal to the ab plane": 36}, "electron_density_of_states_mass_mₑ": 6.0, "effective_density_of_conduction_states_at_300_K_per_cm3": 3.7e+20, "conduction_bottom_at": "Γ", "distance_to_the_next_conduction_band_eV": 0.26, "hole_mass_mₑ": 9.1, "hole_masses_by_direction_mₑ": {"at 18° from a": 5.0, "at 3° from [101]": 10, "at 3° from the normal to the ac plane": 31}, "hole_density_of_states_mass_mₑ": 7.2, "effective_density_of_valence_states_at_300_K_per_cm3": 4.9e+20, "valence_top_at": "zone-boundary point k = (0, 0.5, 0)", "distance_to_the_next_valence_band_eV": 0.07}, "structure": {"cell": {"a": 5.252, "b": 7.191, "c": 9.396, "alpha": 110.02, "beta": 107.37, "gamma": 89.34}, "sites": [["Cd", "1a", 0, 0, 0], ["H", "2i", 0.2073, 0.733, 0.2943], ["H", "2i", 0.2291, 0.3601, 0.0127], ["H", "2i", 0.2529, 0.3633, 0.5168], ["H", "2i", 0.3381, 0.7181, 0.0329], ["H", "2i", 0.397, 0.3616, 0.1826], ["H", "2i", 0.3675, 0.9047, 0.5718], ["H", "2i", 0.5162, 0.9183, 0.1445], ["C", "2i", 0.0482, 0.8286, 0.6466], ["C", "2i", 0.0843, 0.7168, 0.3648], ["C", "2i", 0.1745, 0.8163, 0.5227], ["C", "2i", 0.1667, 0.4182, 0.7342], ["O", "2i", 0.1695, 0.9388, 0.7864], ["O", "2i", 0.1801, 0.2676, 0.3881], ["O", "2i", 0.2107, 0.4837, 0.8811], ["O", "2i", 0.2715, 0.2789, 0.08], ["O", "2i", 0.3412, 0.8457, 0.1172], ["O", "2i", 0.3236, 0.4652, 0.6673]], "relaxed_in": "r²SCAN+rVV10", "starting_structure": "a measured one from the Crystallography Open Database"}, "ground_state": {"method": "r²SCAN+rVV10", "program": "dft", "energy_above_hull_meV_per_atom": 124, "magnetic_order": "none"}, "notes_on_the_results": {"notes": ["The remaining notes are on the crystal's structure and ground state.", "Its volume ends 7% smaller than in the measured structure from which it began. The calculation leaves out thermal and zero-point expansion."], "on_the_method": {"known_error": "We have no test on crystals of molecules or on bands as narrow as its electrons' and holes', whose masses depend strongly on the functional, and whose real carriers often hop as small polarons."}}, "run_times": {"this_property": ["r²SCAN+rVV10 single point with band energies, 4 runs (35 atoms, 45 k-points): from 7 s (bands at 175 k-points) to 23 s (bands at 320 k-points) on 16 vCPUs, summing to 71 s.", "BoltzTraP2, band interpolation and Boltzmann transport (35 atoms, 7 bands, 240 irreducible k-points): 4 s on 4 vCPUs (Intel Xeon).", "Together these used 19 vCPU-minutes."]}}